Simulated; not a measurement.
{"formula": "Sr2IrO4", "space_group": "I4/mmm", "property": "lattice thermal conductivity", "of": {"temperature_K": 300}, "method": {"name": "harmonic phonons by finite displacements in r²SCAN", "program": "Our DFT code for the forces and phonopy 4.13 for the interpolation, with our own scripts for the force constants and sums", "known_error": "In our tests of r²SCAN, 11 of 136 crystals with a measured structure had an imaginary mode, and in 7 crystals whose lowest mode was at 20i to 73i cm⁻¹, VASP's lay within 9 cm⁻¹ of it."}, "notes": ["The electrons are smeared by 0.15 eV, which weakens any anomaly that comes from the Fermi surface.", "The k-points can move a metal's low modes far: in our tests a denser mesh raised one by half in one metal, and made a large imaginary one real in another.", "The spectrum is that of this magnetic state, and weak moments that the real metal lacks could hide an instability.", "Wavevectors q are in the reciprocal axes of the conventional cell.", "The values leave out spin–orbit coupling.", "The remaining notes are on the crystal's structure and ground state.", "A real form can lie above another if it is made at high pressure or temperature. DFT can also misrank two forms, as r²SCAN puts rutile above anatase, and hcp Co above bcc.", "Without a U, r²SCAN can turn an insulating oxide or halide with moments into a metal.", "The magnetic orders were compared without spin–orbit coupling, which is strong on Ir, and can change which is lowest.", "r²SCAN can give a metal moments that are too large, or that the real one lacks, and can choose the wrong order."], "caution": "Some of these results are doubtful; see the notes after them.", "structure": {"cell": {"a": 3.913, "c": 12.656}, "sites": [["Sr", "4e", 0, 0, 0.354], ["Ir", "2a", 0, 0, 0], ["O", "4c", 0, 0.5, 0], ["O", "4e", 0, 0, 0.1626]], "relaxed_in": "r²SCAN", "starting_structure": "a calculated one from the Materials Project"}, "values": {"conductivity_W_per_m_K": null}, "ground_state": {"method": "r²SCAN", "program": "our DFT code", "energy_above_hull_meV_per_atom": 26, "magnetic_order": "ferromagnetic", "kind_of_order_is_decided_in_this_method": false}, "notes_on_the_results": {"notes": ["No conductivity was calculated, since the Boltzmann equation needs every phonon to be real.", "The imaginary modes weren't calculated again with more k-points, although too few can make one where the bands are steep.", "There are imaginary modes at 2 of the 4 wavevectors that were calculated. The lowest calculated mode is 171i cm⁻¹ at q = (1/2, 1/2, 0). It has 100% of its kinetic energy on O, and moves the atoms mostly perpendicular to c. O moves furthest. So in r²SCAN the crystal would distort at 0 K, but that functional can invent such a mode in a magnetic metal. In our test it gave a stable ferromagnet (hcp Co) a mode of about 250i cm⁻¹ in two codes, where PBEsol has a real one at 266 cm⁻¹.", "The remaining notes are on the crystal's structure and ground state.", "Another structure of this formula, a measured one (COD 1521812) in space group I4_1/acd, lies 19 meV per atom below the crystal.", "The magnetic order is undecided, since the lowest states are too close to rank with confidence.", "Spin–orbit coupling takes the ground state's density of states at the Fermi level from 0.30 to 0.36 per eV per atom.", "Spin–orbit coupling takes the ground state's largest spin moment from 0.42 to 0.13 μB."]}, "run_times": {"this_property": ["Our DFT code, r²SCAN single point (7 atoms, 1,024 k-points, spin-polarised): 24 s on 4 vCPUs (AMD EPYC).", "Our DFT code, r²SCAN single point, 24 runs (spin-polarised): from 26 s (7 atoms, 1,024 k-points) to 93 s (14 atoms, 512 k-points) on 16 vCPUs (AMD EPYC), summing to 21 min.", "phonopy, phonon spectrum and thermal properties from given force constants (7 atoms): 2 s on 4 vCPUs (AMD EPYC).", "phonopy, phonon density of states from given force constants (7 atoms): 1 s on 4 vCPUs (AMD EPYC).", "Together these used 5.6 vCPU-hours."]}}